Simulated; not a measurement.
{"formula": "NH4NiWSe4", "space_group": "P1", "property": "orbital make-up of the electronic states", "method": {"name": "r²SCAN+rVV10, with Löwdin's projections of the states", "program": "our DFT code", "known_error": "In our tests on 61 crystals, our DFT code and VASP agreed within 0.05 eV on a centre and 1 point on a share nine times in ten, but another choice of orbitals often changes a share by 10 to 60% of itself, and typically moves a centre by 0.1 eV, or by 0.3 for an early metal's d and 0.7 for a metal's p."}, "notes": ["Our DFT code projects the states on free atoms' orbitals, made orthogonal by Löwdin's method, and our own script averages over energy, so counts and shares are approximate.", "A shell's centre is the mean energy of the middle 80% of its filled states, over all its element's atoms, and its marks are the means around their 10% and 90% points. Its count includes its share of the bonds, so a formally empty shell has one too.", "Energies are from the valence-band top, and states are counted down to −12 eV. A shell may have gaps between its marks, so its centre is a mean and needn't be a level. Weight in a distant band can pull a mark far out, and the centre too.", "The shares of the highest filled and the lowest empty state are means over any states that are degenerate with them. Those within 0.3 eV can differ, since a flatter band nearby can outweigh that state.", "The rest of the states lies in shells that aren't named, such as most elements' outer s, or in no orbital, as between the atoms. Most metals' empty p shells aren't projected on, so their neighbours' counts and shares take in part of that weight.", "These states are calculated without spin–orbit coupling, which would split Se 4p and W 5d.", "The remaining notes are on the crystal's structure and ground state.", "r²SCAN's large moments can open a gap in a chalcogenide or pnictide of Fe, Co or Ni that is really a metal, as FeSe is, though a real gap may also be over twice as wide.", "r²SCAN+rVV10 can choose the wrong magnetic order, or give one to a crystal that really has none."], "caution": "Some of these results are doubtful; see the notes after them.", "values": {"filled_shells": {"N 2p": {"electrons_per_atom": 4.2, "centre_eV": -10.1, "lower_mark_eV": -10.2, "upper_mark_eV": -10.0}, "H 1s": {"electrons_per_atom": 0.5, "centre_eV": -10.1, "lower_mark_eV": -10.2, "upper_mark_eV": -8.9}, "Ni 3d": {"electrons_per_atom": 8.7, "centre_eV": -2.0, "lower_mark_eV": -4.0, "upper_mark_eV": -0.5}, "W 5d": {"electrons_per_atom": 4.5, "centre_eV": -3.32, "lower_mark_eV": -4.9, "upper_mark_eV": -1.3}, "Se 4p": {"electrons_per_atom": 4.5, "centre_eV": -3.1, "lower_mark_eV": -4.8, "upper_mark_eV": -1.0}}, "shares_within_0.3_eV_of_the_valence_band_top_percent": {"Se 4p": 48, "Ni 3d": 44, "W 5d": 5, "H 1s": 1, "the rest": 2}, "shares_within_0.3_eV_of_the_conduction_band_bottom_percent": {"Ni 3d": 54, "Se 4p": 36, "W 5d": 6, "the rest": 3}, "shares_of_the_highest_filled_state_percent": {"Se 4p": 55, "Ni 3d": 40, "W 5d": 4, "the rest": 2}, "shares_of_the_lowest_empty_state_percent": {"Ni 3d": 55, "Se 4p": 33, "W 5d": 9, "the rest": 3}}, "structure": {"cell": {"a": 5.518, "b": 6.383, "c": 6.535, "alpha": 76.96, "beta": 64.91, "gamma": 64.73}, "sites": [["N", "1a", 0, 0, 0], ["H", "1a", 0.0581, 0.0356, 0.8269], ["H", "1a", 0.1812, 0.9057, 0.0377], ["H", "1a", 0.8709, 0.905, 0.056], ["H", "1a", 0.8898, 0.1544, 0.0794], ["Ni", "1a", 0.2605, 0.4959, 0.501], ["W", "1a", 0.7543, 0.4958, 0.4992], ["Se", "1a", 0.1989, 0.1809, 0.4255], ["Se", "1a", 0.3974, 0.4012, 0.8124], ["Se", "1a", 0.62, 0.5898, 0.1824], ["Se", "1a", 0.8112, 0.8086, 0.5754]], "relaxed_in": "r²SCAN+rVV10", "starting_structure": "a calculated one from the Alexandria database"}, "ground_state": {"method": "r²SCAN+rVV10", "program": "our DFT code", "energy_above_hull_meV_per_atom": 43, "magnetic_order": "antiferromagnetic"}, "notes_on_the_results": {"notes": ["What a shell has below the lowest energy that is counted, as in the 2s bands of N, O and F, is left out, so its count can be short. That limit may run through a band here, so the marks and centres of N 2p and H 1s may depend on it."]}, "run_times": {"this_property": ["Our DFT code, r²SCAN+rVV10 single point with density of states (22 atoms, 100 k-points, 540-point k-mesh for the density of states, spin-polarised): 6.4 min on 16 vCPUs (Intel Xeon)."]}}